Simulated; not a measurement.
{"formula": "IrSe2", "space_group": "P-1", "property": "electric field gradients and quadrupole couplings", "method": {"name": "r²SCAN+rVV10", "program": "dft", "known_error": "These runs use's own PAW data, which differ from the ground state's."}, "notes": ["The gradients are for atoms at rest. Vzz is the tensor's principal value of largest size. A coupling is the size of eQVzz/h, for the isotope's tabulated quadrupole moment Q (Stone, IAEA, INDC(NDS)-0833, 2021). A site's number counts its element's sites in the structure's order.", "Spin–orbit coupling is left out, which can move the gradients at and beside Ir. In our tests it moved some heavy elements' by next to nothing, and Bi's in Bi₂Se₃ by over half."], "caution": "Some of these results are doubtful; see the notes after them.", "values": {"sites": {"Ir": {"Vzz_1e21_V_per_m2": -21.1, "asymmetry": 0.18, "Vzz_axis": "towards a neighbouring Se", "isotope": "191Ir", "quadrupole_coupling_size_MHz": 416, "highest_NQR_line_MHz": 209}, "Se1": {"Vzz_1e21_V_per_m2": 20.5, "asymmetry": 0.81}, "Se2": {"Vzz_1e21_V_per_m2": -16.8, "asymmetry": 0.61}}}, "structure": {"cell": {"a": 3.709, "b": 5.935, "c": 6.179, "alpha": 97.45, "beta": 105.66, "gamma": 96.57}, "sites": [["Ir", "2i", 0.1973, 0.2207, 0.0074], ["Se", "2i", 0.2001, 0.8698, 0.7489], ["Se", "2i", 0.375, 0.6273, 0.2167]], "relaxed_in": "r²SCAN+rVV10", "starting_structure": "a calculated one from the Alexandria database"}, "ground_state": {"method": "r²SCAN+rVV10", "program": "dft", "energy_above_hull_meV_per_atom": 66, "magnetic_order": "none"}, "notes_on_the_results": {"notes": ["By Löwdin's projections in the DFT code, Ir's d orbitals hold 7.83 electrons, and dxy + dx²−y² − (dxz + dyz)/2 − dz² is −0.24, with z along the axis of Vzz. These counts move charge from anions to cations, so they compare only between sites with like neighbours, and to about 0.03 electron. A positive imbalance makes Vzz more positive, but uneven p orbitals, which aren't counted, often outweigh it.", "The gradient at Ir is less sure than the known error says.", "Where the asymmetry is near 1, Vzz's sign and axis say little.", "The remaining notes are on the crystal's structure and ground state.", "The crystal lies 66 meV per atom above another structure of this formula, a measured one (COD 9009096) in space group Pnma.", "In r²SCAN+rVV10, a gap as narrow as this crystal's is often half the real one, or less."]}, "run_times": {"this_property": ["r²SCAN+rVV10 single point with electric field gradients (6 atoms, 300 k-points): 17 s on 4 vCPUs (Intel Xeon).", "r²SCAN+rVV10 single point (6 atoms, 300 k-points): 11 s on 16 vCPUs (AMD EPYC).", "Together these used 4.1 vCPU-minutes."]}}